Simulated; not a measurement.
{"step": "Mo(N(CH3)2)4* → Mo(CH3NCH2)(N(CH3)2)3* + H*", "covered_by": "CO*, 16 in the cell, or 9.1 a nm²", "face": "Mo(110)", "about": "Part of a network of reactions for the thermal atomic layer deposition of Mo on itself. The slab was cut from the crystal at rev-vdW-DF2's lattice (a = 3.149 Å), and is 6.7 Å thick, with its lowest 50% of atoms held. In rev-vdW-DF2's tests of this slab with Cl, CO and an adatom, a finer k-mesh than the energies' moved an energy of adsorption by up to 0.03 eV (1.5%), a wider cell (where the site was the same) by 0.02 eV (0.8%), and more held layers by 0.02 eV (0.9%), where the percentages are of those energies' mean size. ", "method": "Plane-wave PAW DFT in our DFT code. rev-vdW-DF2 made the structures and vibrations, from starts that learned potentials proposed, and r²SCAN+rVV10, optB88-vdW and RPBE are single points on those structures. optB88-vdW is close kin to rev-vdW-DF2, so their agreement shows little. RPBE has no dispersion, so it binds large fragments too weakly, to the slab and to each other. A star marks what is adsorbed. Energies are electronic, with no zero-point energy unless they say so. PET-MAD ran with D3 dispersion. The slab is Mo100, with its lowest 50 atoms held, in a cell of 1.75 nm² by 27.5 Å, with a dipole correction. Its k-mesh is 2×2 shifted for structures and 3×3 for energies, which are extrapolated from a Gaussian smearing of 0.2 eV. Each energy had a search for lower electronic states. rev-vdW-DF2's also tested for a magnet, and the other methods have spin only where it found one. In a bond or a structure the slab's atoms are marked (s) and the layer's (l), and z is from the slab's highest atom under the layer alone. Atoms count as bonded within 1.22 times the sum of their covalent radii plus 0.1 Å, and hollows of different stacking aren't told apart. Wavenumbers are with the slab held still, so by the reduced mass the stretch of a bond to one of its atoms is too low, by up to about half where that atom is much the lighter. The layer is held still too, so the stretch of a heavy atom's bond to one of its light atoms can be several times too low. The layer's copies are spectators, and whatever the equation names is added to them. Every structure has that same count, which stay whole on the slab but are arranged anew, and its energy is taken against the layer alone, as its own search arranged it, which needn't be the lowest way. What is added can squeeze the spectators into the rest of a small cell, which can cost more than on a wide face at this coverage. Only a metal atom that is added, bare or in a complex, may bond to spectators, and not if one of its ligands is their like. Any other bond to one counts as another species, and so as another step. Whether such a layer would form, or last at a process's temperature, isn't tested here. Each reactant and product is at its lowest found, in a cell of its own with the whole layer. But Mo(N(CH3)2)4* was sought by landing the free molecule, so a lower form may lie behind a barrier. A path may pass through such a form, and the values still count from the given one.", "the_layer_alone_in_rev-vdW-DF2": {"copies_by_their_bonds": {"C to 1 Mo": 5, "C to 3 Mo": 4, "C to 2 Mo": 3, "C to 2 Mo; O to 1 Mo": 2, "C to 3 Mo; O to 1 Mo": 1, "C to 4 Mo; O to 2 Mo": 1}}, "search": "The learned potential PET-MAD began 18 scans and 40 guesses with the bonds half made, tried tops in 64 further arrangements of the spectators, and refined the lowest. DFT tried 3 of its lowest paths, and a lower one may exist. Moves between sites, of the spectators too, are taken to be faster than the step.", "known_errors": ["Against 15 barriers of small molecules on Ru, Rh, Ir and NiAl, derived from measurements (three are those of functionals that match molecular beams, one of them RPBE), the mean absolute error was 0.41 eV (46% of the mean size) in rev-vdW-DF2, 0.50 (55%) in r²SCAN+rVV10, 0.35 (39%) in optB88-vdW and 0.16 (18%) in RPBE. On average rev-vdW-DF2 put the 7 from the gas 0.56 eV (77%) too low, the 5 splittings on the surface 0.29 eV (31%) too low and the 3 recombinations 0.28 eV (22%) too high. In rev-vdW-DF2, 29 differences between them of over 0.2 eV (0.87 on average) were 58% off, and 86% had the right sign. So rev-vdW-DF2 missed our pass mark (0.2 eV and 25%, with differences under 50% off and 85% right in sign). RPBE met it. Trends between faces are barely tested. No measured case had a halogen, a precursor or a large ligand, or was on Mo or a silicide.", "In all 26 whole reactions that were checked against tabulated enthalpies (of metal halides, carbonyls and RuO₄), all four methods put the way from the gaseous precursor to the film too far uphill, by a mean 1.6 to 1.9 eV a molecule (47% to 57% of the mean size). Their spread doesn't show this error, and how it's shared among the steps is unknown.", "That check is of clean faces. Among spectators only two values were checked, water's binding among O on Ru and CO's barrier to burning among O on Rh (with 0.44 of a layer, against the measured 0.5), and the mean absolute error was 0.18 eV (20% of the mean size) in rev-vdW-DF2, 0.33 (37%) in r²SCAN+rVV10, 0.18 (21%) in optB88-vdW and 0.27 (30%) in RPBE. These are too few for a pass.", "A lower arrangement may exist. A fragment that is no step's reactant has seldom had such a start.", "Of 161 random states and tops on covered faces, a search twice as long from another seed found one lower by over 0.1 eV for 29 (18%), by 1.12 eV at most, and only a higher one for 25. It found one for 1 of the 2 that had none.", "In 14 random cases with no spin in the narrower cells, VASP's r²SCAN+rVV10 gave the saddles' heights over their two ends within 0.008 eV of this program's on average (1.0% of their mean size), and 0.04 eV at worst."], "outcome": "The top is a saddle that was converged on DFT's forces, with a negative curvature along its mode. DFT relaxations from its two sides gave the structures before and after it. Those could stop at 0.05 eV/Å, so either may be a shelf and no true minimum.", "top_above_the_reactants_eV": {"covered": {"rev-vdW-DF2": 0.34, "r²SCAN+rVV10": 0.31, "optB88-vdW": 0.38, "RPBE": 0.52, "range": "0.21 eV, 54% of their mean size (0.07 eV without RPBE)"}, "clean": {"rev-vdW-DF2": 0.39, "r²SCAN+rVV10": 0.44, "optB88-vdW": 0.45, "RPBE": 0.21}}, "top_above_the_free_molecule_eV": {"covered": {"rev-vdW-DF2": -2.51, "r²SCAN+rVV10": -2.69, "optB88-vdW": -2.65, "RPBE": 0.44, "range": "3.13 eV, 151% of their mean size (0.18 eV without RPBE)", "signs": "differ, but only by RPBE's"}, "clean": {"rev-vdW-DF2": -3.62, "r²SCAN+rVV10": -3.97, "optB88-vdW": -3.53, "RPBE": -0.26}}, "rise_of_the_top_from_the_clean_face_eV": {"rev-vdW-DF2": 1.1, "r²SCAN+rVV10": 1.27, "optB88-vdW": 0.88, "RPBE": 0.7, "range": "0.57 eV, 58% of their mean size (0.39 eV without RPBE)", "signs": "agree"}, "rates": {"about": "By transition-state theory, at kT/h over the highest in free energy of the top and the two sides, with no tunnelling, diffusion or count of equivalent paths. Where two fragments meet, a constant is per site, and is to be multiplied by both coverages. The adsorbate's atoms vibrate harmonically on a rigid slab, with imaginary modes and those under 50 cm⁻¹ raised to that, which understates the entropy of what is loosely bound. They leave out the layer's own vibrations and the entropy of its arrangements. The products apart have no energy here, so no rise to them is counted.", "°C": [200, 300, 400], "forward": {"rev-vdW-DF2_zero_point_change_to_the_top_eV": -0.14, "rev-vdW-DF2_prefactor_over_the_top_at_300_°C_per_s": "6.4e+12", "log10_rate_constant_per_s": {"rev-vdW-DF2": [10.7, 11.1, 11.4], "r²SCAN+rVV10": [10.9, 11.3, 11.6], "optB88-vdW": [10.2, 10.7, 11.1], "RPBE": [8.7, 9.5, 10.1], "range": [2.2, 1.8, 1.5], "range_without_RPBE": [0.7, 0.6, 0.5]}}, "from_the_gas": {"about": "Of an ideal gas that is trapped at every collision, and then either leaves or takes this step, on 15 sites a nm². It assumes a free way to where the path begins, which may be a ready hole in the layer, so the real chance may be orders of magnitude lower.", "collisions_per_site_and_s_at_10_Pa": [4900.0, 4400.0, 4100.0], "log10_chance_per_collision_if_the_way_in_is_free": {"rev-vdW-DF2": [0.0, 0.0, 0.0], "r²SCAN+rVV10": [0.0, 0.0, 0.0], "optB88-vdW": [0.0, 0.0, 0.0], "RPBE": [-12.6, -11.6, -10.9], "range": [12.6, 11.6, 10.9], "range_without_RPBE": [0.0, 0.0, 0.0]}}}, "in_rev-vdW-DF2": {"apart": {"Mo(N(CH3)2)4*": "no bond to the slab; Mo to a spectator's O"}, "along_the_path": {"before": {"eV_against_the_top_on_the_structures_mesh": -0.3, "parting_C7–H10_Å": 1.16, "bonded": "no bond to the slab; Mo to a spectator's O"}, "top": {"eV_against_the_top_on_the_structures_mesh": 0.0, "parting_C7–H10_Å": 1.66, "bonded": "H to 2 Mo; Mo to a spectator's O"}, "after": {"eV_against_the_top_on_the_structures_mesh": -0.19, "parting_C7–H10_Å": 2.44, "bonded": "H to 3 Mo; Mo to a spectator's O"}}, "at_the_top": {"bonds_to_the_slab_Å": {"H10–Mo(s)": [1.93, 2.01]}, "own_bonds_Å": {"Mo1–N6": 2.05, "C2–N6": 1.46, "N6–C7": 1.34, "Mo1–N15": 1.92, "C11–N15": 1.46, "N15–C16": 1.46, "Mo1–N24": 1.93, "C20–N24": 1.47, "N24–C25": 1.47, "Mo1–N33": 1.99, "C29–N33": 1.46, "N33–C34": 1.46}, "bader_charge_e": 1.19, "bader_charges_e": {"Mo1": 2.15, "C2": 0.33, "N6": -1.14, "C7": 0.44, "C11": 0.33, "N15": -1.02, "C16": 0.32, "C20": 0.3, "N24": -1.03, "C25": 0.33, "C29": 0.33, "N33": -1.02, "C34": 0.33}, "work_function_eV": {"the_layer_alone": 6.41, "with_it": 4.18}, "wavenumbers_cm-1": "628i 41 53 65 80 98 106 114 122 125 143 144 146 150 153 171 175 177 181 195 200 204 206 242 250 284 288 306 324 346 355 366 375 400 410 531 546 565 576 707 825 923 935 941 957 1007 1012 1017 1037 1039 1044 1048 1064 1081 1088 1092 1102 1115 1124 1136 1212 1221 1229 1233 1293 1341 1376 1380 1382 1388 1401 1403 1406 1409 1410 1415 1418 1422 1426 1428 1432 1432 1439 1445 1448 1451 1453 1457 2883 2888 2894 2898 2903 2915 2919 2926 2929 2961 2978 2983 2984 2985 3001 3027 3049 3065 3067 3070 3083 3108 3108", "to_the_nearest_spectators_Å": ["Mo1–O(l) 1.99", "H23–O(l) 2.25", "H12–O(l) 2.37"], "structure_Å": "Mo1 0.00 0.00 4.41; C2 -0.25 3.05 3.68; H3 -1.06 3.74 3.98; H4 0.15 3.40 2.72; H5 0.57 3.08 4.41; N6 -0.75 1.69 3.51; C7 -1.89 1.55 2.83; H8 -2.30 0.54 2.72; H9 -2.63 2.35 2.88; H10 -1.57 2.03 1.28; C11 2.26 -1.81 5.22; H12 3.17 -2.00 4.63; H13 1.51 -2.56 4.94; H14 2.51 -1.93 6.29; N15 1.77 -0.46 4.98; C16 2.76 0.58 5.25; H17 3.61 0.49 4.56; H18 2.32 1.58 5.11; H19 3.13 0.49 6.29; C20 -1.14 -2.75 4.08; H21 -0.89 -3.57 4.77; H22 -2.14 -2.96 3.65; H23 -0.39 -2.74 3.28; N24 -1.16 -1.48 4.82; C25 -2.23 -1.50 5.82; H26 -3.20 -1.67 5.32; H27 -2.06 -2.34 6.52; H28 -2.28 -0.57 6.37; C29 -1.36 1.96 6.41; H30 -0.87 2.88 6.77; H31 -2.06 1.63 7.20; H32 -1.96 2.19 5.52; N33 -0.38 0.91 6.14; C34 0.21 0.49 7.41; H35 -0.57 0.06 8.07; H36 0.64 1.35 7.95; H37 0.98 -0.27 7.26; Mo(s) -1.46 0.69 -0.10; Mo(s) -2.36 3.24 -0.12; O(l) 0.22 -0.60 2.52; O(l) 1.65 -3.31 2.51; O(l) 3.50 -0.93 2.55"}}, "notes": ["Mo(N(CH3)2)4* is bound differently on the clean face (Mo to 4 Mo; N to 1 Mo (×3)), so the two faces' values are of unlike states.", "The two faces' tops are bound in unlike ways, so their difference includes a change of path."], "doubts": ["The barrier to getting through the layer from the gas has no estimate here, and may be what limits this step.", "Some of these results are doubtful; see the notes after them."], "notes_on_the_results": {"doubts": ["In rev-vdW-DF2 1 of 4 starts of Mo(N(CH3)2)4* on the clean face didn't stay as they were. The lowest of those became Mo(N(CH3)2)3* + N(CH3)2*, 0.15 eV above the given state, which may be short-lived."]}, "run_times": ["a search for a fragment's layers with the learned potential PET-MAD (166 atoms): 9,360 s on 16 vCPUs (AMD EPYC).", "anneals by molecular dynamics, and relaxations with a learned potential, and not DFT (132 atoms): 78 s on one shared H100.", "relaxations with a learned potential, and not DFT (132 atoms): 2 s on one shared H100.", "rev-vdW-DF2 relaxation of a slab in our DFT code, 4 runs (132 atoms): 332 to 587 s each on 16 vCPUs (AMD EPYC, Intel Xeon).", "rev-vdW-DF2 single point on a slab in our DFT code, with a search for lower electronic states, 2 runs (132 atoms): 164 to 453 s each on 16 vCPUs (AMD EPYC, Intel Xeon).", "a search for a fragment's poses with the learned potential PET-MAD (137 atoms): 849 s on 16 vCPUs (AMD EPYC).", "a search for a step's saddles with the learned potential PET-MAD, 2 runs (137 to 169 atoms): 700 to 3,729 s each on 16 vCPUs (AMD EPYC).", "a search for a fragment's poses among spectators with the learned potential PET-MAD (169 atoms): 4,719 s on 16 vCPUs (Intel Xeon).", "rev-vdW-DF2 search for a saddle and its ends in our DFT code, with the learned potential PET-MAD choosing the steps (169 atoms): 8,484 s on 16 vCPUs (Intel Xeon).", "a run of our DFT code that needed more memory, 2 runs (132 to 169 atoms): 203 to 352 s each on 16 vCPUs (AMD EPYC, Intel Xeon).", "rev-vdW-DF2 single point on a slab in our DFT code, with a search for lower electronic states, 2 runs (132 to 169 atoms): 484 to 1,333 s each on 32 vCPUs (AMD EPYC, Intel Xeon).", "r²SCAN+rVV10 single point on a slab in our DFT code, with a search for lower electronic states, 2 runs (132 to 169 atoms): 353 to 542 s each on 16 vCPUs (AMD EPYC).", "optB88-vdW single point on a slab in our DFT code, with a search for lower electronic states, 2 runs (132 to 169 atoms): 203 to 207 s each on 16 vCPUs (AMD EPYC, Intel Xeon).", "RPBE single point on a slab in our DFT code, with a search for lower electronic states, 2 runs (132 to 169 atoms): 187 to 350 s each on 16 vCPUs (Intel Xeon).", "rev-vdW-DF2 force constants of an adsorbate by finite differences in our DFT code, 7 runs (169 atoms): 1,293 to 4,775 s each on 16 vCPUs (AMD EPYC, Intel Xeon)."]}